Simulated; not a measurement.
{"film": "amorphous In–Zn oxide (In:Zn = 5:1)", "defect": "a proton", "series": "Protons in whole cells of amorphous In–Ga–Zn oxides, from film to film", "method": "Plane-wave PAW DFT in our DFT code, at the one k-point (¼, ¼, ¼) and at the film's own fixed lattice. r²SCAN found the structures, with the middle of a smooth cutoff at 330 eV in the searches and then at 540 eV. HSE06, DD-PBE0 and HISS are single points at those structures, at 510 eV. DD-PBE0 has 1/ε∞ = 0.244 of exact exchange, by the film's calculated ε∞, and HISS is a double range-separated hybrid. An even number of electrons was relaxed without spin, and then tested for a lower magnetic state in r²SCAN, but not in the hybrids. \"HSE06, relaxed\" has each structure converged again in HSE06. The search alone was at the k-point (½, ½, ½). A site is named by the metals about its O in the perfect film. The proton was relaxed from three starts on every O, and from more on the lower ones, with no anneal of the film. The hydride was relaxed in holes throughout the cell, and again about the lowest. A minimum or a hop wasn't kept if its atoms that move over 0.5 Å are 20 or more, and form a chain across the cell, and so join their own images. A glass can relax for good when it's disturbed. So at low or limiting minima the defect was undone and the film relaxed, and any gain of over 0.05 eV was added back there, and at each minimum that is nearer to that film than to the first. That test can miss a gain, so a low site may still owe some of its depth to one. It can also find a gain that a form hadn't taken, which puts that form too high. At −1, H was also searched throughout the cell as a hydroxyl beside two electrons that metals trap, mostly by drawing two metals together as the O between them made way. That search was at (¼, ¼, ¼), and passed over any form whose undoing left the glass itself lower. Each such form has its own correction for images. It had no hops, so how fast it arises is unknown. The table's energies are r²SCAN single points at 540 eV on the search's structures. An O's lowest minimum may also be one that the search for hops came upon, and the low sites were searched hardest. The cell's lowest were relaxed again at 540 eV. A linear fit of ours, of the hybrids' energies to interatomic distances, then picked any further minima of charge +1 that a hybrid might put under the lowest, and up to three of those were converged too. One was passed over if it lay in another relaxed film, or if its own or a neighbour's undoing showed a gain in r²SCAN, or by that fit one of over half its depth in a hybrid. No value is the fit's. A formation energy has the Fermi level at the same method's conduction edge, with the atoms at rest, counts O from ½O₂ and H from ½H₂, and has Kumagai and Oba's correction for a charge's images, as the mean over the cell's converged structures at that charge. The level is the Fermi level at which the lowest forms that were found at the two charges tie, wherever they lie in the cell. It's counted from that edge, so one in the gap is negative. Lengths, charges and harmonic wavenumbers are r²SCAN's. In, Ga and Zn count as bonded to O within 2.65, 2.35 and 2.5 Å, and to H within 2.45, 2.2 and 2.25. A bond to O is broken or made if it passes that by 0.15 Å on both sides.", "film's_making": "The film is modelled by 7 cubic, periodic and stoichiometric cells of 174 atoms, with no surface and no hydrogen of their own. A learned potential cooled each from a melt, at 30 K/ps from 1,900 to 700 K, at no pressure. Most compositions were cooled more slowly, but those like this one then tend to crystallise. 1 more of this film's cells was dropped for beginning to crystallise. r²SCAN relaxed the cells to zero pressure, though a cube keeps a shear stress of about 1 GPa, and aged them: it put a vacancy (neutral, and +2) or a proton at each O, or a hydride beside each metal atom, relaxed, undid that and relaxed again, and kept any form that was over 0.04 eV lower with no O–O or metal–metal bond. A wider search can still find lower ones. A sputtered or ALD film isn't made so, and its structure may differ.", "known_errors": "In six cells of different compositions, r²SCAN's search for the proton went on with more starts at every O and about 70% more hops, which lowered the lowest site in one, by 0.06 eV. An anneal by a learned potential, of 32 ps at up to 900 K, then led to a deeper site in two, by 0.12 and 0.18 eV (9 and 15% of the long-range barrier), or in all six, by up to 0.5, if changes that span the cell count. None of those cells was of lowered density. Some of a site's depth in a hybrid may be a gain of the film's that r²SCAN lacks. The remaining tests were of defects at single sites in such films. Forms in five compositions were relaxed again in cells eight times as large, in r²SCAN at the lower cutoff and with no new search. Some bare vacancies then gave their electrons to the band, and fell by 0.4 to 1.5 eV (30% of r²SCAN's gap or more), so the small cell can hold forms that a film wouldn't. They were all three neutral ones whose filled level lay within 0.3 eV of the conduction edge, three of 13 from there to 0.7, and seven of nine at +1 within 0.6, but none of 13 deeper forms. With electrons kept at the defect, 39 levels moved by 0.05 eV (root mean square; 4% of that gap), and 81 formation energies by 0.06, but 20 others, in which more than five atoms move over 0.5 Å, by 0.18 (15%). At the same structures, 16 r²SCAN levels differed in VASP by 0.04 eV, and 40 formation energies by 0.07 (root mean squares; 3 and 5% of the gap). From each method's conduction edge, 29 levels lay on average 0.57 eV higher in r²SCAN than in the RPA with G₀W₀'s edge, and 0.40 higher in HSE06 (19 and 14% of G₀W₀'s gap). DD-PBE0's and HISS's differed from the RPA's by 2 and 5% of it (root mean squares), though their gaps are 17% wider. Those tests were made before the hydroxyl was searched at −1. With about twice the starts its energy stayed within 0.05 eV at 17 of 24 sites, fell at six, by up to 0.3 eV (about 25% of r²SCAN's gap), and rose at one, by 0.4. A site then also starts from the whole cell's other minima, which lowered about one in eight, by a median of 0.3 eV and up to 1.2. Others may be missed by as much. In cells eight times as large, 20 forms with two electrons trapped beside one H were relaxed again too. Five of the nine whose filled level lay over r²SCAN's conduction edge or within 0.3 eV of it gave them to the band, but none of 11 deeper ones. With their electrons kept, their levels moved by 0.05 eV (root mean square; 3% of r²SCAN's gap). With the hydroxyl, 13 r²SCAN levels differed in VASP by 0.02 eV (2% of the gap), and 11 lay on average 0.57 eV over the RPA's, HSE06's 0.36 over, DD-PBE0's 0.04 under and HISS's 0.06 over (19, 12, 1 and 2% of G₀W₀'s gap). The correction for images puts its whole charge at the H, which by a model of two point charges lowers its level by about 0.02 eV.", "lab_check": "We found no measured thermodynamic level or formation energy of this defect in an amorphous film, so those and their trends with composition are unchecked. r²SCAN and HSE06 make H a shallow donor in crystalline ZnO, In₂O₃ and β-Ga₂O₃, as H or muonium is observed to be, while DD-PBE0 and HISS put its (+1/−1) level 0.3 eV under β-Ga₂O₃'s conduction edge. In dense amorphous InGaZnO₄ each method makes the lowest H⁺ stabler than the lowest H⁻ up to the conduction edge, in all eight cells, and in HSE06 no neutral atom was stable at any of 58 sites, as measured carriers and muons imply. A hydroxyl beside two trapped electrons, which was searched after that check, is stabler than the cell's lowest H⁺ at the edge in one of them in DD-PBE0 and HISS, and in none in r²SCAN or HSE06. With no bar set, H⁻'s filled level there (at the 50 or so sites where it stood out from the valence band) was on average 27% shallower in HSE06 than a measured state that grows with H but may be OH's, and 3 to 6% deeper in HISS and DD-PBE0. Five of hydrogen's harmonic wavenumbers in crystalline ZnO and In₂O₃ were 5.3% from measured ones in r²SCAN (root mean square, with the stretches' anharmonicity taken out), which just misses our bar of 5%. HSE06's gap of amorphous InGaZnO₄ is 21% under measured ones, and DD-PBE0's and HISS's are 8 to 9% over.", "cell": {"name": "cell 4", "atoms": "In60 Zn12 O102", "side_Å": 13.25, "film's_density_g/cm³": 6.63, "defects_per_cm³": "4e+20"}, "table_in_r²SCAN": {"columns": "the O and its metals; and at its lowest minimum, H's distances to that O and to the next in Å, the furthest move of an atom of the film in Å, and the energy. Energies are in eV, over the table's lowest.", "rows": ["72 In2Zn2 0.995 1.76 0.6 0.82", "73 In4 1.006 1.73 0.5 1.21", "74 In2Zn 0.977 2.00 0.2 0.89", "75 In3Zn 0.975 2.36 0.7 1.07", "76 In3 0.973 2.49 0.5 0.49", "77 In4 0.984 1.94 0.6 1.62", "78 In4 1.045 1.47 0.3 1.91", "79 In3 0.972 2.53 0.3 0.61", "80 In4 0.976 2.00 0.5 0.93", "81 In3 0.980 1.89 0.8 0.22", "82 In3Zn 0.988 1.90 0.6 0.86", "83 In4 0.976 2.00 0.7 0.91", "84 In3 0.964 2.40 0.2 0.93", "85 In3Zn 0.968 2.09 0.6 1.23", "86 In4 0.978 2.16 0.4 1.35", "87 In4 1.005 1.72 0.9 0.71", "88 In4 0.972 2.20 0.6 0.86", "89 In4 0.980 1.88 1.2 1.42", "90 In3 0.988 1.82 0.3 0.34", "91 In3Zn 0.971 2.14 0.4 1.07", "92 In3Zn 0.984 1.97 1.5 1.13", "93 In3 0.972 2.38 0.3 0.79", "94 In3Zn 1.039 1.48 0.9 0.55", "95 In4Zn 1.018 1.60 0.4 1.49", "96 In4 0.997 1.85 1.1 1.31", "97 In2Zn2 0.976 2.14 0.7 1.52", "98 In2Zn 0.994 1.73 1.3 0.32", "99 In4 0.971 2.30 0.2 1.54", "100 In4 1.004 1.65 0.5 1.11", "101 In3Zn 1.034 1.59 1.1 1.35", "102 In4 1.005 1.60 0.5 1.42", "103 In3Zn 1.020 1.59 1.7 0.23", "104 In3Zn 0.975 2.40 0.8 0.97", "105 In3Zn 0.989 1.89 1.8 1.11", "106 In3Zn 0.973 2.17 0.4 1.53", "107 In3 0.990 1.85 0.2 0.84", "108 In3Zn 1.007 1.67 2.4 0.32", "109 In3 0.971 2.11 0.9 0.67", "110 In4 1.022 1.60 0.4 1.40", "111 In4 1.026 1.59 0.9 1.46", "112 In3Zn 1.016 1.59 0.6 0.81", "113 In4 0.979 1.96 0.4 1.16", "114 In4 0.967 2.48 1.5 1.11", "115 In3Zn 0.975 2.32 0.6 0.80", "116 In3 0.971 2.57 0.2 1.10", "117 In4 1.028 1.50 0.8 1.36", "118 In2Zn 0.995 1.78 0.7 0.17", "119 In3Zn 0.991 1.77 0.4 1.13", "120 In3Zn 0.983 1.92 0.8 1.16", "121 In4 0.980 2.13 0.5 1.05", "122 In4 0.995 1.71 0.6 1.31", "123 In4 0.969 2.40 0.6 1.14", "124 In3 0.976 1.95 0.5 0.89", "125 In4 0.973 2.44 0.6 0.89", "126 In4 1.001 1.61 0.3 1.00", "127 In4 1.031 1.53 0.3 1.44", "128 In4 0.989 1.86 0.9 0.71", "129 In3 0.988 1.69 0.4 0.30", "130 In4 0.970 2.58 1.2 0.93", "131 In4 0.976 1.93 0.9 1.07", "132 In4 1.034 1.50 0.3 1.05", "133 In3Zn 1.026 1.57 1.4 0.61", "134 In4 1.046 1.51 0.6 1.28", "135 In3 0.994 1.78 0.3 0.74", "136 In4 1.007 1.71 0.7 0.27", "137 In2Zn2 0.990 1.88 0.8 1.21", "138 In3Zn 0.994 1.75 0.9 0.86", "139 In3 1.013 1.61 0.8 0.90", "140 In4 1.053 1.44 0.6 0.56", "141 In3 1.004 1.61 1.1 0.70", "142 In2Zn 0.983 2.13 0.5 0.41", "143 In3Zn 1.023 1.47 0.4 1.06", "144 In2Zn2 0.988 1.77 0.9 0.03", "145 In2Zn2 1.010 1.70 1.9 0.76", "146 In4 0.978 1.92 0.8 0.86", "147 In2Zn 1.032 1.54 0.5 1.03", "148 In4 1.001 1.66 2.4 0.75", "149 In3Zn 1.014 1.55 0.6 0.30", "150 In3 1.012 1.74 0.3 0.78", "151 In3Zn 0.967 2.48 0.9 1.00", "152 In2Zn 0.973 2.15 0.7 0.50", "153 In3Zn 1.011 1.59 0.7 0.63", "154 In4 0.968 2.31 1.1 0.83", "155 In2Zn 0.984 1.91 0.2 0.48", "156 In4 1.041 1.51 0.6 1.66", "157 In4 1.003 1.64 1.0 0.55", "158 In3 0.975 2.27 0.3 0.95", "159 In2Zn2 0.972 2.58 1.1 0.59", "160 In3 0.971 2.27 0.2 1.33", "161 In2Zn2 1.001 1.67 2.6 0.00", "162 In3 0.990 1.92 0.3 0.90", "163 In5 1.003 1.62 0.8 0.67", "164 In4 0.999 1.68 0.5 1.58", "165 In3Zn 0.970 2.47 0.5 0.94", "166 In3Zn 0.985 1.76 1.0 0.72", "167 In4 0.979 2.02 0.7 1.34", "168 In4 1.048 1.40 0.5 1.07", "169 In3Zn 0.987 1.85 1.3 0.90", "170 In2Zn2 0.975 2.18 1.1 1.25", "171 In2Zn2 0.972 2.11 1.1 0.76", "172 In4 1.045 1.50 0.8 1.02", "173 In2Zn 0.971 2.42 0.4 1.07"], "mean_eV": 0.93, "standard_deviation_eV": 0.38, "mean_by_metals_eV": {"In2Zn": "0.61 at 8 sites", "In3": "0.75 at 18 sites", "In2Zn2": "0.77 at 9 sites", "In3Zn": "0.89 at 25 sites", "In4": "1.13 at 40 sites"}}, "cell's_gap_eV": {"r²SCAN": 0.75, "HSE06": 1.75, "DD-PBE0": 2.38, "HISS": 2.64, "HSE06, relaxed": 1.83}, "lowest_at_charge_+1": [{"site": "O 161 (In2Zn2)", "its_metals_in_the_perfect_film_(and_how_many_O_each_has)": "Zn at 1.97 Å (4 O), Zn at 1.99 Å (4 O), In at 2.14 Å (6 O), In at 2.22 Å (6 O)", "hydrogen_is": "a hydroxyl", "hydrogen": [{"nearest_O_Å": 1.001, "next_O_Å": 1.67, "between_those_O_Å": 2.66, "nearest_O's_metals": "Zn at 1.99 Å (4 O), In at 2.18 Å (6 O), In at 2.36 Å (6 O)", "Bader_charge_e": 0.61}], "H's_wavenumbers_cm⁻¹": [3000, 1188, 1042], "film's_change": {"furthest_move": "Zn by 2.58 Å", "move_over_0.5_Å": "2 Zn and 2 O", "bonds_broken": "1 In–O and 4 Zn–O", "bonds_made": "5 Zn–O"}, "atoms_within_3.5_Å_xyz": "H 0.00 0.00 0.00; O 0.27 -0.72 -0.64; O -0.80 1.02 1.06; Zn 1.49 0.30 -1.85; In -1.71 -1.59 -0.90; In -0.39 -0.52 2.49; O -1.17 -2.10 1.11; O 0.45 1.98 -1.78; In 0.91 -2.68 0.52; In -0.70 2.88 -0.21; O 1.61 -1.43 2.11; Zn -1.02 1.04 -2.77; O -3.41 -0.29 -0.02; O 3.24 0.15 -1.16; In -2.87 1.19 1.55; O 2.72 1.43 1.66", "formation_energy_eV": {"r²SCAN": -1.81, "HSE06": -1.68, "DD-PBE0": -1.41, "HISS": -1.27, "HSE06, relaxed": -1.68}}, {"site": "O 144 (In2Zn2)", "its_metals_in_the_perfect_film_(and_how_many_O_each_has)": "Zn at 1.97 Å (5 O), Zn at 1.99 Å (4 O), In at 2.11 Å (6 O), In at 2.28 Å (6 O)", "hydrogen_is": "a hydroxyl", "hydrogen": [{"nearest_O_Å": 0.987, "next_O_Å": 1.77, "between_those_O_Å": 2.72, "nearest_O's_metals": "Zn at 2.00 Å (5 O), In at 2.24 Å (6 O), In at 2.30 Å (6 O)", "Bader_charge_e": 0.63}], "H's_wavenumbers_cm⁻¹": [3276, 1062, 932], "film's_change": {"furthest_move": "Zn by 0.86 Å", "move_over_0.5_Å": "1 Zn and 1 O", "bonds_broken": "1 Zn–O", "bonds_made": "1 Zn–O"}, "atoms_within_3.5_Å_xyz": "H 0.00 0.00 0.00; O 0.13 0.95 -0.24; O 0.16 -1.76 -0.08; O -1.76 0.42 1.50; Zn 0.75 -1.44 -1.85; Zn 1.82 1.51 -1.13; In -0.55 2.14 1.61; In -1.15 1.89 -1.82; O 1.81 0.03 -2.47; O -2.69 0.39 -1.73; In -3.38 0.02 0.27; In -1.31 -3.11 0.55; In 1.84 -2.90 0.53; O 3.12 1.52 0.28", "formation_energy_eV": {"r²SCAN": -1.79, "HSE06": -1.67, "DD-PBE0": -1.39, "HISS": -1.35, "HSE06, relaxed": -1.63}}, {"site": "O 144 (In2Zn2)", "its_metals_in_the_perfect_film_(and_how_many_O_each_has)": "Zn at 1.97 Å (5 O), Zn at 1.99 Å (4 O), In at 2.11 Å (6 O), In at 2.28 Å (6 O)", "hydrogen_is": "a hydroxyl", "hydrogen": [{"nearest_O_Å": 0.998, "next_O_Å": 1.6, "between_those_O_Å": 2.56, "nearest_O's_metals": "Zn at 2.03 Å (4 O), Zn at 2.03 Å (5 O), In at 2.13 Å (6 O)", "Bader_charge_e": 0.63}], "H's_wavenumbers_cm⁻¹": [3011, 1104, 982], "film's_change": {"furthest_move": "In by 0.49 Å", "bonds_broken": "1 In–O"}, "atoms_within_3.5_Å_xyz": "H 0.00 0.00 0.00; O 0.45 0.29 -0.84; O -1.00 0.06 1.25; Zn 0.88 -1.39 -1.89; In -0.10 1.93 1.70; O 0.79 -2.45 -0.38; In -0.81 1.57 -1.99; Zn 2.24 1.15 -1.25; In -2.83 -0.35 0.21; O -2.33 0.05 -1.82; O -1.10 2.76 -0.12; In -0.93 -0.82 3.19; O 1.19 2.86 -1.56", "formation_energy_eV": {"r²SCAN": -1.78, "HSE06": -1.73, "DD-PBE0": -1.45, "HISS": -1.47, "HSE06, relaxed": -1.68}}], "lowest_H⁻_at_charge_−1,_from_184_starts": [{"hydrogen_is": "H on metal", "hydrogen": [{"nearest_O_Å": 2.788, "its_metals": "Zn at 1.61 Å (3 O)", "Bader_charge_e": -0.44}], "H's_wavenumbers_cm⁻¹": [1524, 633, 569], "film's_change": {"furthest_move": "Zn by 1.83 Å", "move_over_0.5_Å": "1 Zn, 1 In and 1 O", "bonds_broken": "1 In–O and 3 Zn–O", "bonds_made": "1 In–O and 1 Zn–O"}, "atoms_within_3.5_Å_xyz": "H 0.00 0.00 0.00; Zn 1.32 0.86 -0.30; In -2.26 0.84 -0.80; In -0.72 -2.57 -0.55; O -1.87 -1.23 -1.66; O 0.67 0.44 2.69; O 0.58 -2.61 1.07; In 1.83 -1.13 1.98; O -1.90 2.18 0.77; O 0.97 2.78 -0.64; O -1.09 1.34 -2.52; O 0.99 -2.36 -1.73; O 3.05 0.23 0.80; In -1.01 1.58 2.56; O 2.49 0.71 -1.99", "formation_energy_eV": {"r²SCAN": 1.21, "HSE06": 1.12, "DD-PBE0": 0.83, "HISS": 0.67, "HSE06, relaxed": 0.93}}, {"hydrogen_is": "H on metal", "hydrogen": [{"nearest_O_Å": 2.462, "its_metals": "In at 1.99 Å (5 O), In at 2.09 Å (4 O), In at 2.09 Å (5 O)", "Bader_charge_e": -0.49}], "H's_wavenumbers_cm⁻¹": [1195, 952, 808], "film's_change": {"furthest_move": "In by 1.11 Å", "move_over_0.5_Å": "3 In and 2 O", "bonds_broken": "4 In–O", "bonds_made": "4 In–O"}, "atoms_within_3.5_Å_xyz": "H 0.00 0.00 0.00; In 0.74 -1.35 1.26; In -1.46 1.43 0.44; In 1.53 0.53 -1.33; O 0.04 1.62 1.85; O 2.42 -0.67 0.25; O -0.22 0.36 -2.49; O -0.43 -2.60 -0.01; O -2.68 -0.10 -0.21; In -2.20 -1.98 -1.03; O -1.06 2.80 -1.01; O 2.04 2.44 -0.35; O -0.47 -1.13 2.98; O 1.96 -1.57 -2.29", "formation_energy_eV": {"r²SCAN": 1.36, "HSE06": 1.11, "DD-PBE0": 0.84, "HISS": 0.56, "HSE06, relaxed": 1.08}}], "level_(+1/−1)_with_H⁻_alone_at_−1,_from_the_conduction_edge_eV": {"r²SCAN": 1.51, "HSE06": 1.42, "DD-PBE0": 1.14, "HISS": 1.02, "HSE06, relaxed": 1.31}, "methods_agree_on_its_sign": true, "lowest_hydroxyls_beside_two_trapped_electrons_at_charge_−1,_from_391_starts": [{"hydrogen_is": "a hydroxyl", "hydrogen": [{"nearest_O_Å": 0.985, "next_O_Å": 1.76, "between_those_O_Å": 2.69, "nearest_O's_metals": "Zn at 1.89 Å (4 O), In at 2.14 Å (5 O)", "Bader_charge_e": 0.62}], "trapped_electrons": {"of_the_highest_filled_level": "In with 3 O has 24% (and gains 0.75 e), In with 5 O has 4% (and gains 0.13 e)", "closest_of_those_metals": "In–In at 3.00 Å, against 4.69 in the perfect film"}, "H's_wavenumbers_cm⁻¹": [3300, 1162, 667], "film's_change": {"furthest_move": "In by 2.06 Å", "move_over_0.5_Å": "3 In, 3 Zn and 5 O", "bonds_broken": "6 In–O and 5 Zn–O", "bonds_made": "3 In–O and 5 Zn–O"}, "atoms_within_3.5_Å_xyz": "H 0.00 0.00 0.00; O -0.71 0.44 -0.53; O 1.49 -0.91 0.23; Zn -0.66 2.32 -0.70; O -1.58 -1.68 1.29; In -2.01 -0.99 -1.45; In 0.43 -2.59 -0.75; In 2.59 0.05 -1.28; O 1.55 -1.61 -2.33; Zn 2.50 -1.60 1.68; In -2.74 0.08 2.06; O -1.45 1.64 2.68; O 1.11 3.27 -0.40", "formation_energy_eV": {"r²SCAN": 0.0, "HSE06": -0.19, "DD-PBE0": -0.45, "HISS": -0.38, "HSE06, relaxed": -0.29}, "notes": ["Here, in r²SCAN, HSE06, HISS and relaxed HSE06, the highest filled level lies over the conduction edge or within 0.3 eV of it, so in a larger cell the band may take its electrons.", "The film doesn't go back once this form is undone, but in r²SCAN stays 0.31 eV over where it began, which could hide a gain of its own."]}], "that_level_with_the_lower_of_H⁻_and_a_hydroxyl_beside_two_trapped_electrons_eV": {"r²SCAN": 0.91, "HSE06": 0.77, "DD-PBE0": 0.5, "HISS": 0.55, "HSE06, relaxed": 0.7}, "methods_agree_on_that_one's_sign": true, "note_on_it": "In r²SCAN, HSE06, HISS and relaxed HSE06 it rests on a shallow trap, whose electrons the band may take in a larger cell.", "notes": ["The defect was undone at 40 minima of charge +1, and the film gained under 0.05 eV at each."], "run_times": ["rough r²SCAN relaxations of a search, in our DFT code, 39 runs (175 atoms): 113 to 580 s each on 8 vCPUs (AMD EPYC, Intel Xeon).", "rough r²SCAN relaxations of a search, in our DFT code, 43 runs (174 to 175 atoms): 12 to 58 s each on one H200.", "r²SCAN single points at the search's sites, with the search for lower states, in our DFT code, 5 runs (175 atoms): 32 to 112 s each on one H200.", "r²SCAN relaxation and single point, in our DFT code, 7 runs (174 to 175 atoms): 15 to 19 s each on one H200.", "single points in HSE06, DD-PBE0, HISS, with the search for lower states, in our DFT code, 15 runs (174 to 175 atoms): 39 to 61 s each on one H200.", "HSE06 relaxation and single point, in our DFT code, 7 runs (174 to 175 atoms): 20 to 29 s each on one H200.", "single points in r²SCAN, HSE06, DD-PBE0, HISS, with the search for lower states, in our DFT code (174 atoms): 130 s on one H200.", "single points in HSE06, with the search for lower states, in our DFT code (174 atoms): 44 s on one H200.", "the whole cell's rough r²SCAN force constants, by finite differences, in our DFT code, 12 runs (175 atoms): 132 to 214 s each on one H200.", "r²SCAN saddle search and single point, in our DFT code, 8 runs (175 atoms): 14 to 22 s each on one H200.", "HSE06 saddle search and single point, in our DFT code, 8 runs (175 atoms): 29 to 56 s each on one H200.", "the molecule H₂ in each method, in our DFT code (2 atoms): 63 s on one H200.", "r²SCAN saddle search and single point, in our DFT code, 5 runs (175 atoms): 375 to 536 s each on 8 vCPUs (Intel Xeon).", "single points in HSE06, DD-PBE0, HISS, with the search for lower states, in our DFT code, 5 runs (175 atoms): 43 to 52 s each on one H100.", "HSE06 saddle search and single point, in our DFT code, 5 runs (175 atoms): 34 to 42 s each on one H100.", "the whole cell's rough r²SCAN force constants, by finite differences, in our DFT code, 5 runs (175 atoms): 158 to 174 s each on one H100.", "r²SCAN force constants by finite differences, in our DFT code, 6 runs (175 atoms): 14 to 21 s each on one H200.", "rough r²SCAN relaxations of a search, in our DFT code, 103 runs (174 to 175 atoms): 111 to 3,935 s each on 4 vCPUs (AMD EPYC, Intel Xeon).", "r²SCAN relaxation and single point, in our DFT code, 2 runs (174 to 175 atoms): 201 to 261 s each on 8 vCPUs (AMD EPYC).", "single points in HSE06, DD-PBE0, HISS, with the search for lower states, in our DFT code (175 atoms): 1,865 s on 16 vCPUs (AMD EPYC 9755).", "HSE06 relaxation and single point, in our DFT code (175 atoms): 1,024 s on 16 vCPUs (AMD EPYC 9755).", "r²SCAN force constants by finite differences, in our DFT code (175 atoms): 403 s on 8 vCPUs (AMD EPYC)."]}